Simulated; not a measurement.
{"film": "amorphous In–Ta oxide (In:Ta = 5:1)", "defect": "an oxygen vacancy", "series": "Oxygen vacancies in amorphous In–Ta oxide (In:Ta = 5:1), from site to site", "method": "Plane-wave PAW DFT in our DFT code, at the one k-point (¼, ¼, ¼) and at the film's own fixed lattice. r²SCAN found the structures, with the middle of a smooth cutoff at 330 eV in the searches and then at 540 eV. HSE06, DD-PBE0 and HISS are single points at those structures, at 510 eV. DD-PBE0 has 1/ε∞ = 0.243 of exact exchange, by the film's calculated ε∞, and HISS is a double range-separated hybrid. An even number of electrons was relaxed without spin, and then tested for a lower magnetic state in r²SCAN, but in the hybrids' single points only at saddles with a narrow gap, and where Ta has about a fifth or more of r²SCAN's highest filled level. \"HSE06, relaxed\" is no single point, but has each structure converged again in HSE06. At each charge DFT relaxed starting structures about the site, and for a full shell that stayed there a learned potential proposed more. The lowest form at the site was taken, which needn't be the lowest in the cell. Where hops were searched, it then settled, step by step, into any lower minimum that it reaches with its electrons kept, either over less than 0.2 eV or, if that minimum is no hop away, by a way no higher than its lowest hop. Values are for the settled form unless they say otherwise. No search was made for single electrons on one or two Ta ions, which r²SCAN may not hold. A vacancy lies at that O site of the perfect film which is left over when all O are matched to those by the least movement, so it can move while trapped electrons stay on some of the same metals. An ionised one often settles at another site, and its main level then includes that move. Annealing, which wasn't done, would let an ionised one find lower sites and the glass close up further about it, and so raise its levels. Where no other start held two electrons, some moved metals or an O by 1 to 3 Å to make room for them, and how fast such a form arises is unknown. A formation energy has the Fermi level at the conduction edge, counts O from ½O₂ and H from ½H₂ at rest, and has Kumagai and Oba's correction for a charge's images. A level (q/q′) is the Fermi level at which those charges tie. Levels are counted from the same method's conduction edge in the perfect cell, with its atoms at rest, so a negative one is in the gap and a positive one in the band. That edge is at Γ, from a 2×2×2 mesh. Electrons that spread over more than a quarter of the atoms are the band's, and give no value. Atoms' shares and charges, lengths and harmonic wavenumbers are r²SCAN's. A free energy adds the ideal gas and three modes for each atom that comes or goes, and no other change in the film's vibrations or edges. To see whether the glass itself had relaxed, each full shell's form was undone, with any missing O put back in the best of up to 25 holes. A form one hop away wasn't, and may include such a gain. It's the end of one of the lowest few hops, and others may end lower. A metal counts as bonded to O and to H within 2.65 and 2.45 Å for In and 2.6 and 2.3 Å for Ta. A bond to O is broken or made if it passes that by 0.15 Å on both sides. Coordinates are in Å from the O, the vacant site, the H or the middle of two H.", "film's_making": "The film is modelled by 6 cubic and periodic cells of 160 atoms, with no surface and no hydrogen of their own. They're fully oxidised (In at +3, Ta at +5), so no cation dopes them, and they have no carriers. A learned potential cooled each from a melt, at 30 K/ps from 1,900 to 700 K, at no pressure. Its cations began mixed at random, and cells so small can't show whether they would separate. r²SCAN relaxed the cells to zero pressure, though a cube keeps a shear stress, mostly of 1 to 2 GPa, and aged them: it put a vacancy (neutral, and +2) or a proton at each O, or a hydride beside each metal atom, relaxed, undid that and relaxed again, and kept forms that were over 0.04 eV lower with no O–O or metal–metal bond. A wider search can still find lower ones. A sputtered or ALD film isn't made so, and its structure may differ.", "known_errors": "A random sample of defects was repeated, across some tens of amorphous oxides of In or Sn with various other cations. At the same structures, 34 r²SCAN levels differed in VASP by 0.03 eV, and 70 formation energies by 0.05 (root mean squares; 2 and 4% of the gap). From each method's conduction edge, 136 levels lay on average 0.53 eV higher in r²SCAN than in the RPA with G₀W₀'s edge, and 0.38 higher in HSE06 (20 and 14% of G₀W₀'s gap). DD-PBE0's and HISS's differed from the RPA's by 2 and 4% of it (root mean squares), though their gaps are 19 and 23% wider. None of those was a one-electron level, or that of a hydroxyl's own search. The following tests are of the same methods in amorphous In–Ga–Zn oxides, and not in this film. At 34 sites r²SCAN's search was repeated with twice the effort and another seed. Of their 60 forms, 49 kept their energy within 0.05 eV. Seven came out lower, by up to 0.4 eV (about 30% of r²SCAN's gap), and four higher, by up to 0.75. Forms in five compositions were relaxed again in cells eight times as large, in r²SCAN at the lower cutoff and with no new search. Some bare vacancies then gave their electrons to the band, and fell by 0.4 to 1.5 eV (30% of r²SCAN's gap or more), so the small cell can hold forms that a film wouldn't. They were all three neutral ones whose filled level lay within 0.3 eV of the conduction edge, three of 13 from there to 0.7, and seven of nine at +1 within 0.6, but none of 13 deeper forms. With electrons kept at the defect, 39 levels moved by 0.05 eV (root mean square; 4% of that gap), and 81 formation energies by 0.06, but 20 others, in which more than five atoms move over 0.5 Å, by 0.18 (15%). Where the ionised vacancy barely stays at its site, how far it settles depends on the search. ", "lab_check": "Nothing that this method gives for defects in this film has been checked against measurements. Against six measured amorphous oxides with Sn or Mg, HSE06's gaps were on average 31% too narrow, and HISS's and DD-PBE0's 12 and 15% off (root mean squares). What follows is of the same method in oxides of In, Ga and Zn alone. We found no measured thermodynamic level or formation energy of this defect in an amorphous film, so those and their trends with composition are unchecked. In crystalline ZnO, each method makes the vacancy deep, with no stable +1 charge, as is observed. Its filled level's depth there was 32% (1.0 eV) less than its absorption peak's energy in HSE06, which misses our bar of 0.8 eV, and 9 to 11% less in DD-PBE0 and HISS. With no bar set, 53 neutral vacancies' filled levels in amorphous InGaZnO₄ were compared with the mean optical depths of states in two sorts of transistor, which were put down to vacancies only by comparison with DFT. On average HSE06's were 17 and 31% too shallow, DD-PBE0's 36 and 13% too deep, and HISS's within 15%. HSE06's gap of amorphous InGaZnO₄ is 21% under measured ones, and DD-PBE0's and HISS's are 8 to 9% over.", "cell": {"atoms": "In50 Ta10 O100", "side_Å": 12.79, "film's_density_g/cm³": 7.25}, "site": "cell 1, site 140 (In2Ta), an O that was chosen at random, apart from its cell's others", "that_O_in_the_perfect_film": {"its_metals_(and_how_many_O_each_has)": "Ta at 1.96 Å (6 O), In at 2.12 Å (6 O), In at 2.17 Å (6 O)", "Bader_charge_e": -1.27, "electron's_potential_energy_over_the_mean_at_O_eV": -0.12, "atoms_within_3.5_Å_xyz": "O 0.00 0.00 0.00; Ta 0.04 -1.93 0.37; In 1.18 1.49 0.94; In -0.38 1.35 -1.65; O -1.40 -2.20 -0.95; O 1.91 1.74 -1.04; O 1.77 -1.73 1.47; O 1.49 -2.13 -1.29; O -0.67 2.74 0.91; O -1.00 -2.06 1.90; O -2.49 1.62 -0.90; O 0.74 0.45 -3.12; O 0.98 1.27 3.01"}, "cell's_gap_eV": {"r²SCAN": 1.57, "HSE06": 2.53, "DD-PBE0": 3.17, "HISS": 3.42, "HSE06, relaxed": 2.55}, "calculated_static_permittivity_in_the_correction": 18.8, "charges": [{"charge": "+2", "starting_structures": "24, of which 12 went to another place or bonding", "has_settled_at_another_O_site": {"its_metals_(and_how_many_O_each_has)": "In at 2.07 Å (5 O), In at 2.14 Å (5 O), In at 2.22 Å (6 O)", "Bader_charge_e": -1.27, "electron's_potential_energy_over_the_mean_at_O_eV": 0.81}, "from_the_chosen_site_Å": 4.45, "film's_change": {"furthest_move": "O by 2.76 Å", "move_over_0.5_Å": "4 O and 1 In", "bonds_broken": "5 In–O", "bonds_made": "6 In–O and 1 Ta–O"}, "atoms_within_3.5_Å_xyz": "O -1.45 0.80 0.38; In -0.65 -1.43 1.72; O 1.51 -0.76 1.64; In 1.90 -1.36 -0.31; In -1.62 0.41 -1.74; O -0.62 -1.45 -1.85; O 0.21 -2.78 0.26; In -0.68 2.72 0.68; O 1.22 2.31 1.45; O 2.82 0.67 -0.83; O -0.03 1.38 -2.80; O -0.91 0.17 3.04; O -2.48 -2.36 0.27; In 1.11 1.01 3.12", "formation_energy_eV": {"r²SCAN": 1.78, "HSE06": 2.06, "DD-PBE0": 2.65, "HISS": 3.19, "HSE06, relaxed": 2.1}, "of_which_the_images'_correction_in_r²SCAN_eV": 0.28, "a_lower_form_one_hop_away": {"hop": "the vacancy moves", "barrier_in_r²SCAN_eV": 0.23, "formation_energy_eV": {"r²SCAN": 1.51, "HSE06": 1.76, "DD-PBE0": 2.36, "HISS": 2.91, "HSE06, relaxed": 1.84}}, "formation_energy_at_the_chosen_site,_before_it_settles_eV": {"r²SCAN": 4.34, "HSE06": 4.57, "DD-PBE0": 5.16, "HISS": 5.77, "HSE06, relaxed": 4.64}}, {"charge": "+1", "starting_structures": "4, of which 1 gave electrons to the conduction band", "trapped_electrons": {"of_the_highest_filled_level": "In with 5 O has 19% (and gains 0.39 e), In with 5 O has 13% (and gains 0.24 e), Ta with 5 O has 6% (and gains 0.14 e)", "closest_of_those_metals": "In–In at 3.01 Å, against 3.03 in the perfect film"}, "film's_change": {"furthest_move": "O by 0.28 Å"}, "trapped_electrons'_Kohn–Sham_level_eV": {"r²SCAN": -0.65, "HSE06": -1.1, "DD-PBE0": -1.72, "HISS": -1.6, "HSE06, relaxed": -1.22}, "formation_energy_eV": {"r²SCAN": 4.64, "HSE06": 4.67, "DD-PBE0": 4.98, "HISS": 5.54, "HSE06, relaxed": 4.71}, "of_which_the_images'_correction_in_r²SCAN_eV": 0.07}, {"charge": "0", "starting_structures": "27, of which 2 gave electrons to the conduction band", "trapped_electrons": {"of_the_highest_filled_level": "In with 3 O has 25% (and gains 0.93 e), In with 5 O has 8% (and gains 0.29 e)", "closest_of_those_metals": "In–In at 2.75 Å, against 3.03 in the perfect film"}, "film's_change": {"furthest_move": "In by 1.04 Å", "move_over_0.5_Å": "2 In and 4 O", "bonds_broken": "4 In–O", "bonds_made": "7 In–O"}, "atoms_within_3.5_Å_xyz": "In 0.65 1.28 0.92; In -0.32 1.38 -1.65; Ta 0.18 -2.17 0.40; O -1.24 -1.98 -0.89; O 1.59 -2.15 -1.18; O 1.81 -1.76 1.50; O 0.31 -0.13 -2.92; O -0.83 -2.08 1.98; O -0.88 2.82 1.10; O -2.63 1.64 -0.87; O 1.82 1.95 -1.88; O 0.86 1.04 3.01", "trapped_electrons'_Kohn–Sham_level_eV": {"r²SCAN": -1.28, "HSE06": -1.9, "DD-PBE0": -2.53, "HISS": -2.5, "HSE06, relaxed": -2.04}, "formation_energy_eV": {"r²SCAN": 4.28, "HSE06": 4.36, "DD-PBE0": 4.34, "HISS": 5.1, "HSE06, relaxed": 4.36}}], "level_(+2/0)_from_the_conduction_edge_eV": {"r²SCAN": 1.25, "HSE06": 1.15, "DD-PBE0": 0.85, "HISS": 0.95, "HSE06, relaxed": 1.13}, "that_level_with_the_lower_forms_one_hop_away_eV": {"r²SCAN": 1.39, "HSE06": 1.3, "DD-PBE0": 0.99, "HISS": 1.09, "HSE06, relaxed": 1.26}, "stable_charge_at_the_conduction_edge,_before_any_hop": {"r²SCAN": "+2", "HSE06": "+2", "DD-PBE0": "+2", "HISS": "+2", "HSE06, relaxed": "+2"}, "those_methods_agree_on_it": true, "levels_with_every_charge_at_the_chosen_site_eV": {"(+2/0)": {"r²SCAN": -0.03, "HSE06": -0.11, "DD-PBE0": -0.41, "HISS": -0.34, "HSE06, relaxed": -0.14}, "(+2/+1)": {"r²SCAN": 0.29, "HSE06": 0.11, "DD-PBE0": -0.18, "HISS": -0.23, "HSE06, relaxed": 0.07}, "(+1/0)": {"r²SCAN": -0.36, "HSE06": -0.32, "DD-PBE0": -0.64, "HISS": -0.44, "HSE06, relaxed": -0.35}}, "correlation_energy_U_there,_the_second_electron's_level_less_the_first's_eV": {"r²SCAN": -0.65, "HSE06": -0.42, "DD-PBE0": -0.45, "HISS": -0.21, "HSE06, relaxed": -0.42}, "note_on_the_runs": "A run of rough relaxations has up to four, with the time of all and the steps of the longest.", "run_times": ["rough r²SCAN relaxations of a search, in our DFT code, 41 runs (159 to 160 atoms): 100 to 4,877 s each on 4 vCPUs (AMD EPYC, AMD EPYC 9755, Intel Xeon).", "relaxations with a learned potential, and not DFT, 2 runs (159 atoms): 5 to 8 s each on one shared H100.", "r²SCAN relaxation and single point, in our DFT code, 6 runs (159 to 160 atoms): 264 to 395 s each on 8 vCPUs (AMD EPYC, AMD EPYC 9755, Intel Xeon).", "single points in HSE06, DD-PBE0, HISS, with the search for lower states, in our DFT code, 5 runs (159 to 160 atoms): 48 to 117 s each on one H100.", "HSE06 relaxation and single point, in our DFT code, 5 runs (159 to 160 atoms): 23 to 41 s each on one H100.", "the molecule O₂ in each method, in our DFT code (2 atoms): 53 s on one H200.", "r²SCAN force constants by finite differences, in our DFT code (160 atoms): 195 s on 8 vCPUs (AMD EPYC).", "single points in r²SCAN, HSE06, DD-PBE0, HISS, with the search for lower states, in our DFT code (160 atoms): 153 s on one H100.", "single points in HSE06, with the search for lower states, in our DFT code (160 atoms): 41 s on one H100."]}